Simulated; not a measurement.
{"formula": "PrFeSi", "space_group": "P4/nmm", "property": "electron–phonon coupling and superconductivity", "method": {"name": "An attempt at harmonic phonons and their coupling to the electrons by linear response in r²SCAN, without spin–orbit coupling, and then at the isotropic Eliashberg equations, with an assumed μ* of 0.13, the conventional value (arXiv:cond-mat/9604124), which we take at the phonons' root mean square energy", "program": "our DFT code", "known_error": "In our tests on 39 superconductors it gave 0.3 to 5.5 times the measured transition temperature, and typically 1.3 times, on 20 its λ was typically 1.5 times the value inferred from experiment, and a few metals that hardly superconduct, or don't, got transitions of up to 12 K, but no crystal in those tests has 4f moments."}, "notes": ["Our DFT code relaxed the crystal again in r²SCAN, where its volume is 2.8% smaller, its cell's proportions change by 6% and its atoms move by up to 0.17 Å. Linear response gave its harmonic phonons and their coupling to the electrons, on a mesh that stands for a supercell 12 Å wide. The electrons' smearing of 0.4 eV, with which the phonons were calculated, can hide a weak charge-density wave. For the sums over the Fermi surface, the phonons and their coupling were interpolated onto a much denser mesh.", "With an eighth of the points on the mesh for the Fermi surface, λ comes out within 1%, and the transition within 0.1 K. The full mesh's density of states is within 3% of the converged one. The phonons' own mesh wasn't refined. At q = (0.5, 0, 0), q = (0.5, 0, 0.5), q = (0.5, 0.5, 0) and q = (0.5, 0.5, 0.5) in the reciprocal axes of the cell that is given, where a distortion would double the primitive cell, the phonons are merely interpolated, so an instability there could be missed.", "The remaining notes are on the crystal's structure and ground state.", "Pr is calculated as trivalent, with its 4f electrons held in the core, so their moment and levels are left out. Its PAW file is pslibrary's, regenerated with an added f projector that was set by agreement with VASP.", "r²SCAN puts the magnetic metals Cr, Fe and Co too low in energy beside many of their compounds, so one that has been made can seem unstable, most of all where that element is among its competing phases.", "r²SCAN can give a metal moments that are too large, or that the real one lacks, and can choose the wrong order."], "caution": "Some of these results are doubtful; see the notes after them.", "values": {"electron_phonon_coupling_lambda": null, "superconducting_temperature_without_4f_moments_K": null}, "structure": {"origin_choice": 2, "cell": {"a": 4.17, "c": 6.925}, "sites": [["Pr", "2c", 0.25, 0.25, 0.3226], ["Fe", "2a", 0.75, 0.25, 0], ["Si", "2c", 0.25, 0.25, 0.8214]], "relaxed_in": "r²SCAN", "starting_structure": "a calculated one from the Materials Project"}, "ground_state": {"method": "r²SCAN", "program": "our DFT code", "energy_above_hull_meV_per_atom": 70, "magnetic_order_without_4f_moments": "antiferromagnetic"}, "notes_on_the_results": {"notes": ["No value is given. The ground state has moments, which a run in PBEsol didn't keep, and this calculation is of the crystal without them.", "The run's numbers follow all the same. They may be far off.", "Coupling: λ = 0.56, with 1.12 states per eV per atom at r²SCAN's Fermi level. The density of states is averaged over much less than 0.1 eV, and a mean over that range differs from it. The phonons that couple have a logarithmic mean of 15.1 meV and a root mean square of 21.4 meV, so λ⟨ω²⟩ = 258 meV². That product goes inversely as the mass of the atoms that move, so it weighs light atoms most, and compares the strength of scattering only between crystals of like masses. The highest phonon is 48.4 meV.", "Phonons under 13.3 meV give half of λ. By wavevector, the 43% of the zone that couples most strongly gives half. The three lowest of the 18 branches give 36%. By the atoms that move, Pr gives 0.31, Fe gives 0.15 and Si gives 0.10.", "Transition: the isotropic Eliashberg equations give 1.8 K with an assumed repulsion of μ* = 0.13 at the phonons' root mean square energy, 2.9 K with 0.10 and 1.1 K with 0.16. McMillan's formula gives 2.2 K, and Allen and Dynes's 2.2 K.", "The anisotropic equations, which let the gap vary over the Fermi surface as it can in a clean crystal, and follow the density of states away from the Fermi level, give 2.1 K. At a quarter of that temperature, the middle 90% of the states at the Fermi level have gaps of 0.25 to 0.41 meV, a spread of 49% of their mean.", "The coupling makes the electrons 1 + λ = 1.56 times as heavy, and with that their heat capacity over the temperature is γ = 12.35 mJ/(mol K²) per formula unit. The bands alone give a plasma energy of E = 3.3 eV and a Fermi speed of v = 0.27 × 10⁶ m/s, in the mean over directions. Without defects, the London penetration depth is then ħc√(1 + λ)/E = 75 nm. Mitrović's fit gives a superconducting gap of Δ = 0.282 meV for the isotropic transition, and so a coherence length of ħv/(πΔ(1 + λ)) = 128 nm.", "The Fermi level lies on a narrow peak, where the density of states is 32% above its mean over about 0.2 eV either way. The smeared phonons don't feel that peak, and scattering would wash it out, so λ may be too high. Spin fluctuations are left out, and if they are strong here they would lower the transition, or remove it. The 4f moments of Pr, which would break the pairs and could remove any transition, are left out.", "The remaining notes are on the crystal's structure and ground state.", "In its magnetic order, a distortion strains the crystal by up to 0.7%, which is averaged out in the structure that is given."]}, "run_times": {"this_property": ["Our DFT code, r²SCAN single point, 2 runs (6 atoms): 6 s (72 k-points) and 10 s (720 k-points) on 4 vCPUs (Intel Xeon).", "Our DFT code, r²SCAN relaxation (6 atoms, 300 k-points, 6 steps): 14 s on 4 vCPUs (Intel Xeon).", "Our DFT code, r²SCAN DFPT electron–phonon coupling with its ground state, Boltzmann resistivity and Eliashberg equations (6 atoms, 486 k-points, 18-point q-mesh, 9,216-point fine k- and q-mesh): 8.6 min on 60 vCPUs (Intel Xeon).", "Together these used 8.6 vCPU-hours."]}}